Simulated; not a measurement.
{"formula": "Ru2MnGe", "space_group": "Fm-3m", "property": "relaxed structure and ground state", "method": {"name": "PBE0", "program": "dft", "in_general": "The crystal is relaxed with density functional theory in a plane-wave PAW code, using PBE0, a hybrid functional with a quarter of exact exchange, with spin. DFT starts from a learned potential's guess (PET-MAD or PET-OMat) where that lies near the starting structure, and from the starting structure too where the guess goes far. A few collinear magnetic orders are tried wherever a moment survives, and the relaxation keeps the starting symmetry unless such an order lowers it. All this is at 0 K, for perfectly ordered crystals, without zero-point energy, spin–orbit coupling, a Hubbard U or long-range dispersion forces. Here r²SCAN relaxes each crystal first and searches its magnetic orders. PBE0 then relaxes it again on a coarser k-mesh, and its energy is corrected to the usual mesh by the change that r²SCAN shows between the two. In HSE06, where we tested it, that leaves an error of about 2 meV per atom in an insulator, and up to 20 in a metal. Where both functionals give a crystal no moments and a gap of over 0.15 eV, and r²SCAN shows that the coarser mesh displaces its structure, that is corrected in the same way.", "caveats": ["In a magnetic alloy or element, PBE0 has several states of the d orbitals, and one of lower symmetry may lie below this one. In our tests in HSE06 one did in four of eight such metals, by 0.04 to 0.21 eV per atom. Opposed spins can themselves lower the symmetry and reach such a state, so the difference between the two orders may be off by as much."]}, "notes": ["In a magnetic alloy or element, PBE0 has several states of the d orbitals, and one of lower symmetry may lie below this one. In our tests in HSE06 one did in four of eight such metals, by 0.04 to 0.21 eV per atom. Opposed spins can themselves lower the symmetry and reach such a state, so the difference between the two orders may be off by as much.", "PBE0 began from r²SCAN's result, and ran on a coarser k-mesh. Its energy is corrected to the usual mesh by the change that r²SCAN shows between the two, which in a metal leaves it uncertain by 5 to 20 meV per atom."], "structure": {"cell": {"a": 5.976}, "sites": [["Ru", "8c", 0.25, 0.25, 0.25], ["Mn", "4a", 0, 0, 0], ["Ge", "4b", 0.5, 0.5, 0.5]], "relaxed_in": "PBE0", "starting_structure": "a calculated one from the Materials Cloud three-dimensional crystals database, as copied in the data set Massive Atomic Diversity", "before_relaxation": {"space_group": "Fm-3m", "cell": {"a": 5.924}, "sites": [["Ru", "8c", 0.25, 0.25, 0.25], ["Mn", "4a", 0, 0, 0], ["Ge", "4b", 0.5, 0.5, 0.5]]}}, "values": {"volume_Å3_per_atom": 13.34, "density_g_per_cm3": 10.26, "formation_energy_eV_per_atom": -0.451, "band_gap_eV": 0.0, "magnetic_order": "antiferromagnetic", "net_spin_moment_μB_per_formula_unit": 0.0, "largest_atomic_spin_moment_μB": 3.78}, "notes_on_the_results": {"notes": ["Relaxed Ru₂MnGe: space group Fm-3m, 4 atoms in the primitive cell, 13.34 Å³ per atom, 10.26 g/cm³", "Neighbours: Ru has 4 Ge at 2.59 Å, 4 Mn at 2.59 Å and 6 Ru at 2.99 Å. Mn has 8 Ru at 2.59 Å and 6 Ge at 2.99 Å. Ge has 8 Ru at 2.59 Å and 6 Mn at 2.99 Å.", "Formation energy: −0.451 eV per atom, from hcp Ru (space group P6_3/mmc), antiferromagnetic δ-Mn (space group Im-3m, not its usual form) and Ge (space group Fd-3m).", "Magnetism: antiferromagnetic, with no net moment. Spins are opposed in half of the Mn–Mn pairs at 4.23 Å and in all at 5.98 Å. The spins form alternating (111) layers, 3.5 Å apart. The moments within atomic spheres, whose radii are about 0.4 of each atom's shortest bond and so grow with it, are Ru ±0.03, Mn ±3.78 μB. r²SCAN searched the magnetic orders from four collinear starts, and its best with opposed spins was then relaxed in PBE0, as were parallel spins. In PBE0 it lies 188 meV per Mn below them, give or take 80 on these k-meshes. In r²SCAN itself, the best order with opposed spins lies 77 meV per Mn below parallel spins.", "r²SCAN had relaxed the crystal to 13.31 Å³ per atom.", "Band gap (PBE0): none, so it is a metal."]}, "run_times": {"this_calculation": ["r²SCAN single point, 12 runs (spin-polarised): from 3 s (4 atoms, 6×6×6 k-mesh) to 16 s (8 atoms, 864 k-points) on 4 vCPUs (AMD EPYC), summing to 90 s.", "r²SCAN relaxation (4 atoms, 9×9×9 k-mesh, spin-polarised, 4 steps): 8 s on 4 vCPUs (AMD EPYC).", "r²SCAN relaxation, 2 runs (spin-polarised, 5 steps): 9 s (4 atoms, 16×16×16 k-mesh) and 10 s (8 atoms, 392 k-points) on 16 vCPUs (AMD EPYC).", "PBE0 single point, 4 runs (spin-polarised): from 1.7 min (4 atoms, 8×8×8 k-mesh) to 7.5 min (8 atoms, 256 k-points) on 16 vCPUs, summing to 16 min.", "PBE0 relaxation, 2 runs (spin-polarised, 4 steps): 3.9 min (4 atoms, 8×8×8 k-mesh) and 15 min (8 atoms, 256 k-points) on 16 vCPUs.", "Together these used 9.5 vCPU-hours."]}}